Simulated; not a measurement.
{"formula": "Au2CuIn", "space_group": "Pmmn", "property": "band gap", "method": {"name": "HSE06, without phonons or spin–orbit coupling", "program": "dft", "known_error": "In our tests HSE06 closed several narrow gaps, of up to 0.3 eV, and an optical one of 0.75 eV. A zero can also be false where the real crystal has a lower symmetry."}, "values": {"band_gap_eV": 0.0, "band_gap_with_spin_orbit_eV": null}, "structure": {"origin_choice": 2, "cell": {"a": 4.637, "b": 5.847, "c": 5.002}, "sites": [["Au", "4e", 0.25, 0.5001, 0.1812], ["Cu", "2a", 0.25, 0.25, 0.6964], ["In", "2b", 0.25, 0.75, 0.6659]], "relaxed_in": "r²SCAN", "starting_structure": "a calculated one from the Alexandria database"}, "ground_state": {"method": "r²SCAN", "program": "dft", "energy_above_hull_meV_per_atom": 50, "band_gap_eV": 0.0, "band_gap_with_spin_orbit_eV": 0.0, "magnetic_order": "none"}, "notes_on_the_results": {"notes": ["HSE06 with spin–orbit coupling wasn't run, since so plain a metal would have no gap with it either."]}, "run_times": {"this_property": ["HSE06 single point with band energies (8 atoms, 108 k-points, bands at 7 k-points): 14 s on 16 vCPUs (AMD EPYC)."]}}